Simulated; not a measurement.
{"formula": "PbZrO3", "space_group": "Pm-3m", "property": "infrared spectrum", "method": {"name": "r²SCAN, from the harmonic vibrations at Γ and the Born charges", "program": "dft", "known_error": "In our tests of r²SCAN on 200 measured infrared and Raman lines of 41 crystals, half of the frequencies were within 1.6% and nine in ten within 7%, soft ones worst, but no intensity was compared with a measurement."}, "notes": ["By symmetry, the optical modes are 3T1u, seen in infrared spectra alone; and T2u, seen in neither.", "The lines are at their harmonic, transverse frequencies, and a negative one is imaginary. Stability away from Γ wasn't calculated. Intensities are areas, averaged over directions and for a mole of the formula as it's written. A relative one has the largest as 100, and is null where symmetry forbids the line. Only the main shares of the kinetic energy are given. A line with no motion named may still stretch bonds.", "The values leave out spin–orbit coupling.", "The remaining notes are on the crystal's structure and ground state.", "The gap in r²SCAN is typically 20 to 30% too narrow, by our tests.", "With spin–orbit coupling a gap in r²SCAN is usually too narrow, so it needn't be nearer the real one than the gap without."], "caution": "Some of these results are doubtful; see the notes after them.", "structure": {"cell": {"a": 4.16}, "sites": [["Pb", "1a", 0, 0, 0], ["Zr", "1b", 0.5, 0.5, 0.5], ["O", "3c", 0, 0.5, 0.5]], "relaxed_in": "r²SCAN", "starting_structure": "a calculated one from the Materials Project"}, "values": {"infrared_active_lines": 3, "strongest_line_cm-1": null, "as_calculated_for_the_unstable_structure": {"strongest_line_cm-1": null, "its_intensity_km_per_mol": null, "total_intensity_km_per_mol": 7738, "highest_polar_longitudinal_frequency_cm-1": 690, "lines": [{"frequency_cm-1": -135, "symmetry": "T1u", "relative_intensity": 100, "raman_active": false, "kinetic_energy": "O 69%, Pb 27%"}, {"frequency_cm-1": 104, "symmetry": "T2u", "relative_intensity": null, "raman_active": false, "kinetic_energy": "O 100%"}, {"frequency_cm-1": 168, "symmetry": "T1u", "relative_intensity": 59, "raman_active": false, "kinetic_energy": "Zr 66%, O 21%"}, {"frequency_cm-1": 546, "symmetry": "T1u", "relative_intensity": 94, "raman_active": false, "kinetic_energy": "O 96%", "motion": "stretches Zr–O"}]}}, "ground_state": {"method": "r²SCAN", "program": "dft", "energy_above_hull_meV_per_atom": 92, "magnetic_order": "none"}, "notes_on_the_results": {"notes": ["The mode at 135i cm⁻¹ would give the strongest line if its frequency were real. The second strongest line, at 546 cm⁻¹, is 94% as strong as the strongest, so a small error could make them change places. No line or strength counts as a value, since the structure is unstable.", "The Born charges, as means over directions and each element's atoms, are 3.87 for Pb, 5.86 for Zr and −3.24 for O.", "An imaginary frequency means that in r²SCAN the crystal would distort along that vibration. Moving the atoms along the vibration at 135i cm⁻¹ would lower the space group to P4mm, R3m or Amm2, or further, depending on how its components are combined.", "The remaining notes are on the crystal's structure and ground state.", "Another structure of this formula, a measured one (COD 2003071) in space group Pbam, lies 58 meV per atom below the crystal."]}, "run_times": {"this_property": ["r²SCAN DFPT Γ-point phonons, permittivity and Born charges with their ground state (5 atoms, 256 k-points, 256-point k-mesh for the field's response in a reduced basis): 59 s on 4 vCPUs (AMD EPYC)."]}}